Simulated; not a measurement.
{"formula": "TiO(SO4)", "space_group": "C2/c", "property": "relaxed structure and formation energy", "method": {"name": "r²SCAN", "program": "dft", "known_error": "On oxides and halides in our tests, it missed measured formation enthalpies by 0.07 eV per atom and volumes by 1% on average. Its competing phases and elements may have used any of our builds. Put on one zero, their energies agreed within 0.13 meV per atom in nine of ten, but about one magnetic run in fifty ended in another state."}, "notes": ["A learned potential took the relaxation's first steps, and DFT finished it. No distortion of lower symmetry was looked for, except any that an order of spins or orbitals brings, so the crystal may be unstable against one.", "The hull is built from a list of measured and predicted phases of these elements, in the same method. Most of those were relaxed by a learned potential and then loosely by DFT, which in a few left the potential's cell as it was.", "In our tests the cohesive energies of 22 transition metals missed by 0.4 eV per atom on average, and a compound carries its elements' errors in proportion.", "A label such as Ti1 counts that element's sites, in the structure's order.", "In a wide-gap oxide of Ti, V, Nb, Ta, Mo or W, the gap in r²SCAN is typically 0 to 15% below the measured edge of absorption, by our tests."], "values": {"formation_energy_eV_per_atom": -2.221, "energy_above_hull_meV_per_atom": 0, "cohesive_energy_eV_per_atom": 5.34, "band_gap_eV": 3.08, "gap_is_direct": false, "least_direct_gap_eV": 3.1, "density_g_per_cm3": 3.16, "volume_Å3_per_atom": 12.02, "magnetic_order": "none", "dimensions_of_bonding": 3, "is_polar": false, "nearest_neighbours_Å": {"S–O": 1.45, "Ti–O": 1.77}, "neighbours": {"Ti1": "6 O (2 at 1.86, 2 at 1.99 and 2 at 2.00 Å) [TiO₆ octahedron]", "Ti2": "6 O (2 at 1.77, 2 at 2.02 and 2 at 2.15 Å, the nearest two 100° apart) [TiO₆ octahedron, uneven bonds, angles 79 to 100°]", "S": "4 O at 1.45 to 1.49 Å", "O1, O2, O4 and O5": "1 S at 1.45 to 1.49 Å and 1 Ti at 1.99 to 2.15 Å (S–O–Ti 139 to 149°)", "O3": "2 Ti at 1.77 and 1.86 Å (149° apart)"}, "shortest_distances_of_other_pairs_Å": {"Ti–Ti": 3.5}, "lowest_mixture_of_other_formulas": [{"formula": "Ti(SO4)2", "space_group": "P-3", "share_of_atoms": 0.786, "formation_energy_eV_per_atom": -1.873, "structure_is_from": "our own calculations"}, {"formula": "TiO2", "space_group": "I4_1/amd", "share_of_atoms": 0.214, "formation_energy_eV_per_atom": -3.326, "structure_is_from": "the Materials Project"}], "energy_above_that_mixture_meV_per_atom": -37}, "measured": ["Measured on TiOSO4 (phase not stated): density 2.96 g/cm³.", "Measured on TiOSO4 (orthorhombic, Pmn21): density 2.96 g/cm³.", "Measured on TiOSO4 (phase not stated): formation enthalpy -1637 kJ/mol (298 K).", "Measured on TiOSO4 (phase not stated): formation enthalpy -1637 kJ/mol, or -2.4238 eV/atom (298 K).", "Measured on TiSO5 (Pnma): volume 12.95 Å³/atom (298 K, diffraction)."], "structure": {"cell": {"a": 5.145, "b": 13.783, "c": 9.489, "beta": 89.94}, "sites": [["Ti", "4c", 0.25, 0.25, 0], ["Ti", "4e", 0, 0.0887, 0.25], ["S", "8f", 0.2499, 0.3919, 0.4331], ["O", "8f", 0.0092, 0.3481, 0.0851], ["O", "8f", 0.0515, 0.1851, 0.5912], ["O", "8f", 0.201, 0.1709, 0.1566], ["O", "8f", 0.2219, 0.0313, 0.6698], ["O", "8f", 0.2268, 0.0699, 0.4216]], "relaxed_in": "r²SCAN", "before_relaxation": {"source": "a calculated one from the Materials Project", "space_group": "C2/c", "cell": {"a": 5.131, "b": 13.758, "c": 9.463, "beta": 90.31}, "sites": [["Ti", "4c", 0.25, 0.25, 0], ["Ti", "4e", 0, 0.0875, 0.25], ["S", "8f", 0.2486, 0.392, 0.4319], ["O", "8f", 0.0105, 0.3484, 0.0858], ["O", "8f", 0.0536, 0.185, 0.5916], ["O", "8f", 0.2028, 0.1705, 0.157], ["O", "8f", 0.2237, 0.0316, 0.6713], ["O", "8f", 0.2264, 0.0691, 0.4232]]}}, "notes_on_the_results": {"notes": ["Through its 6 O, each Ti shares corners with 2 Ti (Ti–O–Ti 149°) and 4 S. Through its 4 O, S shares corners with 4 Ti.", "The formation energy is relative to ω-Ti (lower in r²SCAN than its usual form), orthorhombic S₈ and O₂ molecules.", "The TiO₂ in the mixture lies 14 meV per atom below its usual form, which is in space group P4_2/mnm (COD 9001681).", "Another structure of this formula, a measured one (COD 1557460) in space group Pnma, lies 7 meV per atom above the crystal.", "The relaxed crystal is itself among the listed phases, one from the Materials Project, and the Materials Project or the COD lists a sample in its space group.", "No moments survive from a start with parallel spins.", "The band gap is indirect, from a point near k = (0.09, 1, 0.31) to the zone-boundary point k = (0, 1, 0). At their nearest, the two edges' k-points lie 0.23 Å⁻¹ apart. The least direct gap lies at the zone-boundary point k = (0, 1, 0). Here k is in the reciprocal axes of the conventional cell."]}, "run_times": {"relaxation_and_ground_state": ["The learned potential PET-MAD, first guess at the structure, which DFT may not use (28 atoms): 12 s on 4 vCPUs (AMD EPYC).", "r²SCAN single point, 2 runs (28 atoms): 33 s (108 k-points) and 43 s (45 k-points, spin-polarised) on 4 vCPUs (Intel Xeon).", "r²SCAN relaxation (28 atoms, 45 k-points, 6 steps): 23 s on 4 vCPUs (AMD EPYC 9R45).", "r²SCAN single point with band energies, 2 runs (28 atoms, 45 k-points): 21 s (bands at 28 k-points) and 35 s (bands at 86 k-points) on 4 vCPUs.", "Together these used 11 vCPU-minutes."]}}